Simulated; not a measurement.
{"formula": "CuGaRhS4", "space_group": "P4_122", "property": "band gap", "method": {"name": "HSE06, without phonons or spin–orbit coupling", "program": "dft", "known_error": "In our tests HSE06 closed several narrow gaps, of up to 0.3 eV, and an optical one of 0.75 eV. A zero can also be false where the real crystal has a lower symmetry."}, "notes": ["The calculation keeps the crystal's symmetry, so it could miss a gap that needs orbitals or charges to order, or atoms to pair."], "values": {"band_gap_eV": 0.0}, "structure": {"cell": {"a": 7, "c": 9.919}, "sites": [["Cu", "4c", 0.2574, 0.2574, 0.375], ["Ga", "4a", 0, 0.2454, 0], ["Rh", "4b", 0.5, 0.2466, 0], ["S", "8d", 0.0141, 0.2573, 0.7526], ["S", "8d", 0.2559, 0.4822, 0.988]], "relaxed_in": "r²SCAN", "starting_structure": "a calculated one from the Open Quantum Materials Database"}, "ground_state": {"method": "r²SCAN", "program": "dft", "energy_above_hull_meV_per_atom": 61, "band_gap_eV": 0.0, "magnetic_order": "none"}, "notes_on_the_results": {"notes": ["The remaining notes are on the crystal's structure and ground state.", "The ground state's Fermi level lies about 0.2 eV below a gap of about 1.5 eV, with 4 holes between them for every 28 atoms."]}, "run_times": {"this_property": ["HSE06 single point with band energies (28 atoms, 32 k-points, bands at 6 k-points): 1.8 min on 16 vCPUs (AMD EPYC).", "HSE06 single point (28 atoms, 32 k-points): 60 s on 16 vCPUs (AMD EPYC).", "Together these used 45 vCPU-minutes."]}}